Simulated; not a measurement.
{"formula": "MgTa2O6", "space_group": "P4_2/mnm", "property": "the electronic and static permittivities, Born charges and optical vibrations at Γ", "method": {"name": "the dielectric response, starting from the crystal as relaxed in r²SCAN", "program": "our DFT code", "run_in": "r²SCAN", "as_run": ["Our DFT code calculated the response to a field and the vibrations at Γ by perturbation theory in r²SCAN, for the relaxed crystal. The k-mesh may be coarse for the vibrations. It wasn't refined further, since a small error in their forces would change the static permittivity by under 4%."], "by_quantity": ["birefringence: r²SCAN, of the electrons alone, at long wavelengths; in size", "refractive index: r²SCAN, of the electrons alone, at long wavelengths"], "in_general": "Perturbation theory gives the electronic permittivity and, except in most magnets, the Born charges. Where it can't take the ground state's functional, another stands in. Harmonic vibrations give the ions' part. Against measurements, r²SCAN's electronic permittivity was typically 5% off (HSE06's 2%), at worst 31% high or 66% low, and the top frequency 3%. Across 120 crystals, r²SCAN's static permittivity was typically 4% off below 20, and 21% above. Our DFT code gives the electrons' response and force constants. A repeat uses VASP. Our own scripts take slopes where runs give only forces or Berry phases, impose symmetry and sum rules, find the modes, and apply Gonze and Lee's formulas."}, "notes": ["Our DFT code calculated the response to a field and the vibrations at Γ by perturbation theory in r²SCAN, for the relaxed crystal. The k-mesh may be coarse for the vibrations. It wasn't refined further, since a small error in their forces would change the static permittivity by under 4%."], "values": {"electronic_permittivity": 4.68, "static_permittivity": 31.3, "refractive_index": 2.164, "birefringence": 0.098, "lowest_optical_vibration_at_Γ_in_cm⁻¹": 25, "highest_vibration_at_Γ_without_the_longitudinal_shift_in_cm⁻¹": 891, "highest_vibration_at_Γ_with_the_longitudinal_shift_in_cm⁻¹": 891}, "structure": {"cell": {"a": 4.724, "c": 9.191}, "sites": [["Mg", "2a", 0, 0, 0], ["Ta", "4e", 0, 0, 0.3322], ["O", "4f", 0.3106, 0.3106, 0], ["O", "8j", 0.2977, 0.2977, 0.3244]], "relaxed_in": "r²SCAN", "starting_structure": "a measured one from the Crystallography Open Database"}, "notes_on_the_results": {"notes": ["Electronic permittivity ε∞, with the ions held: 4.54 in the plane of a and b and 4.97 along c, with a mean of 4.68. Well below the gap and above the vibrations, the mean gives a refractive index of 2.164, and the birefringence is 0.098, with the higher index for a field along c.", "Born charges in e, as means over directions: Mg +2.36 (principal values +2.06, +2.48 and +2.54), Ta +7.12 (principal values +6.06, +7.56 and +7.72), O1 −2.59 (principal values −4.09, −2.40 and −1.28), O2 −2.85 (principal values −5.31, −1.90 and −1.35).", "Static permittivity, with the ions free and the cell held: 30.9 in the plane of a and b and 32.2 along c, with a mean of 31.3. Of the 26.7 that the ions add to the mean, 13.4 comes from the vibration at 214 cm⁻¹ (kinetic energy 74% O and 23% Ta) and 8.55 from that at 277 cm⁻¹ (79% O and 21% Ta). The polar vibrations' mean frequency, weighted by what each adds and taken over inverse squares, is 247 cm⁻¹.", "Optical vibrations at Γ, without the longitudinal shift, run from 25 to 891 cm⁻¹, and number 51. The lowest one's kinetic energy is 100% Ta, and the highest one's 99% O. With the field that a long polar wave brings, the polar vibrations reach 884 cm⁻¹ at most, so the highest frequency is still the 891 of one that isn't polar."]}, "run_times": {"this_calculation": ["Our DFT code, r²SCAN DFPT Γ-point phonons, permittivity and Born charges with their ground state (18 atoms, 75 k-points, further k-points of its own for the field's response): 22 s on 16 vCPUs (AMD EPYC)."]}}